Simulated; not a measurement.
{"formula": "La3CeCu2O8", "space_group": "P4mm", "property": "electric field gradients and quadrupole couplings", "method": {"name": "r²SCAN+U (U = 1 eV on Ce)", "program": "dft", "known_error": "In our tests on 74 crystals, none a known magnet or with a U, 83 quadrupole couplings lay typically 10% from the measured ones, but small ones can be far off, and in four salts with nearly degenerate d orbitals Fe's Mössbauer splittings were mostly 1.6 to 3 times too large."}, "notes": ["The gradients are for atoms at rest. Vzz is the tensor's principal value of largest size. A coupling is the size of eQVzz/h, for the isotope's tabulated quadrupole moment Q (Stone, IAEA, INDC(NDS)-0833, 2021). A site's number counts its element's sites in the structure's order.", "Spin–orbit coupling is left out, which can move the gradients at and beside Ce. In our tests it moved some heavy elements' by next to nothing, and Bi's in Bi₂Se₃ by over half.", "The gradients are those of the magnetic state, whose order, uneven filling of the orbitals or slight distortion can give a site a gradient or an asymmetry that the structure's symmetry forbids. Where it makes a site's atoms differ, the largest is given. An NQR line leaves out the hyperfine field of that order, which would split it.", "The remaining notes are on the crystal's structure and ground state.", "r²SCAN binds monovalent Cu in oxides too weakly against divalent Cu and the metal, by about 0.1 eV for each Cu atom in our test against measurement. So it makes Cu₂O unstable against CuO and Cu, though the real one is stable.", "r²SCAN+U can choose the wrong magnetic order, or give one to a crystal that really has none."], "caution": "The crystal's structure or ground state is in some doubt; see the notes after the results.", "structure": {"cell": {"a": 3.986, "c": 12.359}, "sites": [["La", "1a", 0, 0, 0], ["La", "1a", 0, 0, 0.2921], ["La", "1b", 0.5, 0.5, 0.4994], ["Ce", "1b", 0.5, 0.5, 0.7909], ["Cu", "1a", 0, 0, 0.6555], ["Cu", "1b", 0.5, 0.5, 0.1418], ["O", "2c", 0.5, 0, 0.1403], ["O", "2c", 0.5, 0, 0.3972], ["O", "2c", 0.5, 0, 0.6568], ["O", "2c", 0.5, 0, 0.8876]], "relaxed_in": "r²SCAN+U (U = 1 eV on Ce)", "starting_structure": "a guess, made by putting other elements into another crystal's structure, and relaxing or resizing it with learned potentials"}, "values": {"sites": {"La1": {"Vzz_1e21_V_per_m2": -4.57, "asymmetry": 0.04, "isotope": "139La", "quadrupole_coupling_size_MHz": 22.8, "highest_NQR_line_MHz": 4.88}, "La2": {"Vzz_1e21_V_per_m2": -1.96, "asymmetry": 0.04, "isotope": "139La", "quadrupole_coupling_size_MHz": 9.74, "highest_NQR_line_MHz": 2.09}, "La3": {"Vzz_1e21_V_per_m2": 0.07, "asymmetry": 0.72, "isotope": "139La", "quadrupole_coupling_size_MHz": 0.373, "highest_NQR_line_MHz": 0.076}, "Ce": {"Vzz_1e21_V_per_m2": null}, "Cu1": {"Vzz_1e21_V_per_m2": 6.09, "asymmetry": 0.04, "Vzz_axis": "along c", "isotope": "63Cu", "quadrupole_coupling_size_MHz": 32.4, "highest_NQR_line_MHz": 16.2}, "Cu2": {"Vzz_1e21_V_per_m2": 6.29, "asymmetry": 0.01, "Vzz_axis": "along c", "isotope": "63Cu", "quadrupole_coupling_size_MHz": 33.5, "highest_NQR_line_MHz": 16.7}, "O1": {"Vzz_1e21_V_per_m2": 10.6, "asymmetry": 0.32, "isotope": "17O", "quadrupole_coupling_size_MHz": 6.54, "highest_NQR_line_MHz": 1.93}, "O2": {"Vzz_1e21_V_per_m2": 0.97, "asymmetry": 0.17, "isotope": "17O", "quadrupole_coupling_size_MHz": 0.603, "highest_NQR_line_MHz": 0.18}, "O3": {"Vzz_1e21_V_per_m2": 9.27, "asymmetry": 0.17, "isotope": "17O", "quadrupole_coupling_size_MHz": 5.74, "highest_NQR_line_MHz": 1.71}, "O4": {"Vzz_1e21_V_per_m2": -1.15, "asymmetry": 0.68, "isotope": "17O", "quadrupole_coupling_size_MHz": 0.709, "highest_NQR_line_MHz": 0.198}}}, "ground_state": {"method": "r²SCAN+U", "program": "dft", "energy_above_hull_meV_per_atom": 22, "magnetic_order": "ferromagnetic", "kind_of_order_is_decided_in_this_method": false}, "notes_on_the_results": {"notes": ["In 10²¹ V/m², Vzz comes out as +4.1 (asymmetry 0.13) at Ce. That isn't given as a value, since the f shell may be partly filled, and this calculation can't be relied on for which of its orbitals are filled.", "By Löwdin's projections, Cu1's d orbitals hold 9.50 electrons, and dxy + dx²−y² − (dxz + dyz)/2 − dz² is −0.26, with z along the axis of Vzz; Cu2's d orbitals hold 9.49 electrons, and dxy + dx²−y² − (dxz + dyz)/2 − dz² is −0.27, with z along the axis of Vzz. These counts move charge from anions to cations, so they compare only between sites with like neighbours, and to about 0.03 electron. A positive imbalance makes Vzz more positive, but uneven p orbitals, which aren't counted, often outweigh it.", "At La1, La2, La3, O1, O2, O3 and O4, a coarser mesh of k-points may change the gradient by up to a quarter, or by 0.04 × 10²¹ V/m² where it is small.", "The remaining notes are on the crystal's structure and ground state.", "The magnetic order is undecided, since the lowest states are too close to rank with confidence.", "The electrons with a U may settle in several states, and this is the lowest that a search found in this cell.", "The crystal comes out as a metal with its U, which suits insulators: a U favours moments, and an order of charges or orbitals that would open a gap can be missed."]}, "run_times": {"this_property": ["r²SCAN+U single point with electric field gradients, 2 runs (14 atoms, spin-polarised): 2.8 min (968 k-points) and 3.7 min (480 k-points) on 16 vCPUs (Intel Xeon).", "r²SCAN+U single point (14 atoms, 480 k-points, spin-polarised): 2.1 min on 16 vCPUs (AMD EPYC).", "Together these used 2.3 vCPU-hours."]}}